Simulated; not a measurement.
{"formula": "Au2ZnGa2", "space_group": "P6_3/mmc", "property": "Bader charges", "method": {"name": "r²SCAN, with Bader's analysis of the density", "program": "our DFT code", "known_error": "In our tests on over 100 crystals, our DFT code's and VASP's mean charges of an element differed by 0.01 e in the median, and by about 0.3 e at most, in perchlorates, where our DFT code's match a calculation with all the electrons."}, "notes": ["A Bader charge is not an oxidation state: in a salt it's usually smaller, and in an alloy it also counts how the atoms share the space.", "Our own script averages the atoms' charges, and gives any maximum of the density on a bond between two like atoms of a non-metal or metalloid to those atoms.", "Electrons between the atoms, as in an electride, count as an atom's unless the density has a maximum there.", "The values leave out spin–orbit coupling."], "structure": {"cell": {"a": 4.035, "c": 13.169}, "sites": [["Au", "4f", "1/3", "2/3", 0.1445], ["Zn", "2b", 0, 0, 0.25], ["Ga", "4f", "1/3", "2/3", 0.5601]], "relaxed_in": "r²SCAN", "starting_structure": "a calculated one, made by putting other elements into a structure from the Materials Project or the Crystallography Open Database and relaxing it with the learned potential PET-OMat"}, "values": {"mean_charges_e": {"Au": -0.86, "Zn": 0.57, "Ga": 0.57}, "mean_basin_volumes_Å3": {"Au": 23.8, "Zn": 14.0, "Ga": 15.7}}, "ground_state": {"method": "r²SCAN", "program": "our DFT code", "energy_above_hull_meV_per_atom": 37, "magnetic_order": "none"}, "run_times": {"this_property": ["Our DFT code, r²SCAN single point with Bader charges (10 atoms, 576 k-points): 27 s on 4 vCPUs (AMD EPYC)."]}}